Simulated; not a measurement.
{"material": "amorphous B₄₇Al₃₃Si₂₀ oxide", "nominal_atomic_percent": {"Al": 12.69, "B": 18.08, "O": 61.54, "Si": 7.69}, "how_its_cells_were_made": "The learned potential PET-MAD-S 1.6 cooled 6 melts of about 99 atoms (starting temperature 3200 to 4300 K) at 87 to 120 K/ps, with its pressure corrected to DFT's, to 45% of their starting temperature, and then to 300 K in a few ps. VASP, in r²SCAN+rVV10 without spin, then relaxed each glass's atoms and volume at 0 K. Springs kept the hot anions from pairing. So fast a quench leaves more disorder than a real glass has, and the composition may really crystallise or unmix.", "cell": "Number 4 of 6. One cell's values scatter about the glass's.", "atoms_in_the_cell": {"Al": 13, "B": 19, "O": 62, "Si": 7}, "structure": {"method": "A learned potential's quench, last relaxed in r²SCAN+rVV10 by our DFT code.", "cubic_cell_side_angstrom": 10.732, "positions_angstrom": {"Al": [[9.34, 9.82, 10.33], [10.03, 0.03, 2.51], [4.87, 2.18, 8.66], [9.55, 7.93, 1.9], [7.22, 3.37, 7.83], [3.9, 5.99, 2.28], [7.14, 3.68, 4.47], [0.48, 0.85, 6.63], [1.73, 8.68, 0.15], [9.61, 3.3, 6.04], [5.09, 4.39, 6.71], [0.41, 3.84, 0.05], [2.77, 7.52, 4.92]], "B": [[9.17, 2.47, 1.31], [4.25, 3.93, 4.22], [5.13, 8.15, 3.44], [3.9, 9.66, 1.83], [1.59, 9.43, 3.76], [2.83, 1.95, 5.06], [1.34, 10.33, 9.2], [1.46, 7.32, 2.36], [6.82, 6.07, 8.67], [9.05, 10.21, 5.18], [0.41, 5.61, 5.38], [4.77, 1.09, 0.94], [3.65, 10.46, 5.1], [2.39, 5.61, 6.86], [9.34, 7.15, 4.51], [9.06, 7.33, 8.85], [8.55, 1.58, 4.18], [9.89, 2.72, 8.61], [3.81, 10.14, 8.95]], "O": [[2.17, 6.23, 2.19], [10.4, 6.29, 4.47], [0.06, 4.52, 6.01], [8.77, 3.48, 8.6], [4.85, 9.31, 2.77], [3.25, 3.24, 4.86], [7.88, 3.65, 6.12], [7.31, 2.0, 3.98], [5.47, 4.19, 4.95], [8.32, 0.38, 9.85], [1.67, 5.56, 7.97], [7.89, 4.61, 3.22], [9.55, 3.85, 1.24], [3.62, 5.17, 6.7], [0.86, 10.32, 3.14], [4.1, 7.22, 3.77], [8.89, 6.42, 1.51], [10.31, 7.14, 8.3], [5.96, 0.58, 0.46], [0.16, 5.38, 10.12], [10.7, 2.56, 9.66], [7.9, 2.22, 0.93], [3.43, 7.76, 6.49], [3.69, 0.97, 4.59], [8.06, 6.49, 8.39], [4.13, 4.46, 3.04], [4.21, 0.64, 8.72], [9.61, 2.27, 4.64], [3.85, 0.23, 1.44], [6.34, 5.02, 7.87], [2.02, 3.56, 0.6], [8.82, 8.29, 9.76], [1.14, 0.07, 8.01], [6.03, 6.48, 9.71], [7.94, 9.58, 5.65], [2.61, 9.95, 9.68], [9.31, 9.61, 1.37], [4.26, 5.01, 0.51], [4.59, 10.01, 5.96], [10.18, 10.39, 5.85], [2.95, 8.8, 1.4], [1.82, 7.42, 9.74], [4.48, 9.05, 8.49], [2.61, 9.55, 4.72], [0.43, 9.91, 10.17], [5.55, 2.78, 7.17], [9.33, 8.17, 3.61], [1.71, 1.64, 5.72], [10.17, 2.15, 7.32], [0.58, 7.88, 1.45], [8.87, 0.17, 3.9], [1.73, 6.13, 5.62], [6.33, 8.06, 4.06], [6.99, 4.82, 0.73], [4.48, 2.41, 0.83], [6.56, 2.29, 9.31], [3.79, 3.37, 9.27], [10.06, 1.58, 1.76], [6.12, 7.99, 6.68], [1.51, 8.01, 3.63], [8.32, 7.01, 5.42], [5.36, 6.82, 1.62]], "Si": [[0.81, 6.39, 9.07], [7.21, 1.34, 10.49], [5.74, 5.81, 0.42], [8.3, 4.97, 1.71], [7.17, 8.17, 5.44], [4.66, 8.67, 6.93], [3.54, 3.55, 0.12]]}}, "density": {"method": "The volume that VASP's r²SCAN+rVV10 gave after the learned potential's quench.", "known_error": "It was 4% from the measured density (root mean square) in 45 oxide glasses and dense films.", "g_per_cm3": 2.34}, "thermal_conductivity": {"method": "Calculated by the harmonic theory of Allen and Feldman, in r²SCAN+rVV10 without spin, by our plane-wave PAW DFT code. That relaxed the cell's atoms again at its volume, to 0.003 eV/Å, and found its force constants by perturbation theory, at 500 eV and Γ. They were interpolated to 4×4×4 wavevectors, with the long-ranged forces of the Born charges. A mode's diffusivity sums its couplings to the others by the heat flux, and we gave that sum's delta function a Gaussian's standard deviation of 1.7 meV, which is four spacings of the lower half of the modes. The modes have Bose–Einstein statistics, and the structure is frozen at every temperature. Anharmonicity, the long free paths of sound waves, any electrons' heat and a film's interfaces are left out.", "known_error": "It usually reads low, and it failed its check on films. For about 55 bulk oxide glasses at room temperature, it gave a median 0.8 of the measured value, and 0.65 to 1.1 for eight in ten. About a quarter of those were measured as diffusivities, which we multiplied by our own heat capacities. For 19 oxide and nitride films the median was 0.8 too, but that range was 0.5 to 1.6, and it predicted the changes between one laboratory's films no better than assuming none. In–Zn and In–Ga–Zn oxides read 0.45 to 0.75, and no oxide of Hf or Zr could be checked. Other temperatures are nearly unchecked, and the cold values can be much lower still, as Si₃N₄'s was at 100 K.", "at_300_k_w_per_m_k": 0.837, "along_x_y_and_z_at_300_k_w_per_m_k": [0.987, 0.848, 0.675], "by_temperature_w_per_m_k": {"100 K": 0.405, "150 K": 0.565, "200 K": 0.682, "250 K": 0.77, "300 K": 0.837, "400 K": 0.93, "500 K": 0.99, "600 K": 1.03}}, "dielectric_response": {"method": "Perturbation theory in r²SCAN+rVV10 by our DFT code, on a shifted 2×2×2 mesh, with the ions' part from the harmonic modes at Γ. One soft mode can dominate that part in a cell.", "known_error": "These weren't themselves checked against measurements. In 356 oxide cells both constants were a median 2% above those of a method in VASP, whose static constant erred by about 25% against measured oxides. That one was 1.6 to 1.8 times too high for five of nine films with much La or Zr, and only 0.4 to 0.6 of the four highest measured constants, those of Nb₂O₅, SrTa₂O₆, LaLuO₃ and a bismuth borate.", "electronic_dielectric_constant": 2.35, "static_dielectric_constant": 4.93, "mean_born_charges_e": {"Al": 2.76, "B": 2.25, "O": -1.63, "Si": 3.22}}, "run_times": ["r²SCAN+rVV10 relaxation, perturbation theory with a field and Allen–Feldman sums in our DFT code (101 atoms): 355 s on 16 vCPUs (AMD EPYC)."]}